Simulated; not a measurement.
{"formula": "La2RuOsP2O2", "space_group": "P-4m2", "property": "relaxed structure and formation energy", "method": {"name": "r²SCAN", "program": "dft", "known_error": "On compounds other than oxides and halides in our tests, it missed measured formation enthalpies by 0.06 eV per atom and volumes by 1.6% on average. Its competing phases and elements may have used any of our builds. Put on one zero, their energies agreed within 0.13 meV per atom in nine of ten, but about one magnetic run in fifty ended in another state."}, "notes": ["A learned potential took the relaxation's first steps, and DFT finished it. No distortion of lower symmetry was looked for, except any that an order of spins or orbitals brings, so the crystal may be unstable against one.", "The values with spin–orbit coupling rest on a further run, with no atom moved. All the others leave it out.", "The hull is built from a list of measured and predicted phases of these elements, in the same method. Most of those were relaxed by a learned potential and then loosely by DFT, which in a few left the potential's cell as it was.", "In our tests the cohesive energies of 22 transition metals missed by 0.4 eV per atom on average, and a compound carries its elements' errors in proportion.", "The states at the Fermi level are averaged over about 0.1 eV.", "A label such as O1 counts that element's sites, in the structure's order.", "Our list of phases has no other structure of this formula, so none was compared."], "values": {"formation_energy_eV_per_atom": -2.174, "energy_above_hull_meV_per_atom": 0, "cohesive_energy_eV_per_atom": 6.52, "band_gap_eV": 0.0, "states_at_fermi_level_per_eV_per_atom": 0.2, "unenhanced_sommerfeld_coefficient_mJ_per_K2_per_mol_of_atoms": 0.48, "density_g_per_cm3": 7.88, "volume_Å3_per_atom": 17.46, "magnetic_order": "none", "formation_energy_with_spin_orbit_eV_per_atom": -2.169, "band_gap_with_spin_orbit_eV": 0.0, "states_at_fermi_level_with_spin_orbit_per_eV_per_atom": 0.21, "dimensions_of_bonding": 3, "is_polar": false, "nearest_neighbours_Å": {"Os–P": 2.33, "Ru–P": 2.33, "La–O": 2.37}, "neighbours": {"La": "4 O at 2.37 Å and 4 P at 3.42 Å", "Ru": "4 P at 2.33 Å and 4 Os at 2.86 Å [RuP₄ tetrahedron, angles 104 to 120°]", "Os": "4 P at 2.33 Å and 4 Ru at 2.86 Å [OsP₄ tetrahedron, angles 104 to 120°]", "P": "2 Ru at 2.33 Å, 2 Os at 2.33 Å and 4 La at 3.42 Å", "O1": "4 La at 2.37 Å", "O2": "4 La at 2.37 Å"}, "shortest_distances_of_other_pairs_Å": {"La–Ru": 3.64, "La–Os": 3.64, "La–La": 3.78}, "lowest_mixture_of_other_formulas": [{"formula": "LaOsPO", "space_group": "P4/nmm", "share_of_atoms": 0.5, "formation_energy_eV_per_atom": -2.088, "structure_is_by_analogy": true}, {"formula": "LaRuPO", "space_group": "P4/nmm", "share_of_atoms": 0.5, "formation_energy_eV_per_atom": -2.252, "structure_is_by_analogy": true}], "energy_above_that_mixture_meV_per_atom": -4}, "structure": {"cell": {"a": 4.05, "c": 8.517}, "sites": [["La", "2g", 0, 0.5, 0.3555], ["Ru", "1a", 0, 0, 0], ["Os", "1b", 0.5, 0.5, 0], ["P", "2g", 0, 0.5, 0.864], ["O", "1c", 0.5, 0.5, 0.5], ["O", "1d", 0, 0, 0.5]], "relaxed_in": "r²SCAN", "before_relaxation": {"source": "a calculated one from the Open Quantum Materials Database", "space_group": "P-4m2", "cell": {"a": 4.057, "c": 8.467}, "sites": [["La", "2g", 0, 0.5, 0.355], ["Ru", "1a", 0, 0, 0], ["Os", "1b", 0.5, 0.5, 0], ["P", "2g", 0, 0.5, 0.8605], ["O", "1c", 0.5, 0.5, 0.5], ["O", "1d", 0, 0, 0.5]]}}, "notes_on_the_results": {"notes": ["Through its 4 P and 4 O, La shares faces with 4 La, edges with 4 La, 2 Ru and 2 Os, and corners with 4 La, 4 Ru and 4 Os. Through its 4 P, Ru shares edges with 4 La and 4 Os, and corners with 8 La and 4 Ru (Ru–P–Ru 120°). Through its 4 P, Os shares edges with 4 La and 4 Ru, and corners with 8 La and 4 Os (Os–P–Os 120°).", "The formation energy is relative to double hcp La, hcp Ru, hcp Os, black P (measured enthalpies usually start from red P or else from white P, which lies higher) and O₂ molecules.", "No lower state came from starting with parallel or opposed spins.", "Its electrons could fill whole bands, but these overlap the next by at least 1.05 eV."]}, "run_times": {"relaxation_and_ground_state": ["The learned potential PET-MAD, first guess at the structure, which DFT may not use (8 atoms): 11 s on 4 vCPUs (Intel Xeon).", "r²SCAN single point, 10 runs: from 9 s (8 atoms, 216 k-points, light settings) to 50 s (16 atoms, 108 k-points, spin-polarised, light settings) on 4 vCPUs, summing to 4.2 min.", "r²SCAN single point (16 atoms, 128 k-points, spin-polarised, light settings): 16 s on 16 vCPUs (AMD EPYC).", "r²SCAN relaxation (8 atoms, 294 k-points, 7 steps): 25 s on 4 vCPUs (Intel Xeon).", "r²SCAN relaxation (8 atoms, 576 k-points, 5 steps): 13 s on 16 vCPUs (AMD EPYC).", "r²SCAN single point with band energies (8 atoms, 294 k-points, bands at 160 k-points): 31 s on 4 vCPUs (AMD EPYC).", "r²SCAN single point with density of states (8 atoms, 128 k-points, 1,024-point k-mesh for the density of states): 27 s on 4 vCPUs (AMD EPYC).", "r²SCAN+SOC single point with density of states (8 atoms, 128 k-points, 1,024-point k-mesh for the density of states): 18 s on 16 vCPUs (AMD EPYC).", "Together these used 36 vCPU-minutes."]}}